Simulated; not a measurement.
{"formula": "PbThCl14", "space_group": "P1", "property": "orbital make-up of the electronic states", "method": {"name": "r²SCAN+rVV10, with Löwdin's projections of the states", "program": "our DFT code", "known_error": "In our tests on 61 crystals, our DFT code and VASP agreed within 0.05 eV on a centre and 1 point on a share nine times in ten, but another choice of orbitals often changes a share by 10 to 60% of itself, and typically moves a centre by 0.1 eV, or by 0.3 for an early metal's d and 0.7 for a metal's p."}, "notes": ["Our DFT code projects the states on free atoms' orbitals, made orthogonal by Löwdin's method, and our own script averages over energy, so counts and shares are approximate.", "A shell's centre is the mean energy of the middle 80% of its filled states, over all its element's atoms, and its marks are the means around their 10% and 90% points. Its count includes its share of the bonds, so a formally empty shell has one too.", "Energies are from the valence-band top, and states are counted down to −12 eV, or −17 for Pb 6s, Pb 6p, Th 6d and Cl 3p. A shell may have gaps between its marks, so its centre is a mean and needn't be a level. Weight in a distant band can pull a mark far out, and the centre too.", "The shares of the highest filled and the lowest empty state are means over any states that are degenerate with them. Those within 0.3 eV can differ, since a flatter band nearby can outweigh that state.", "In reality the 5f states of Th are much changed by spin–orbit coupling and by correlation, which are left out, so their figures are only a rough guide.", "The rest of the states lies in shells that aren't named, such as most elements' outer s, or in no orbital, as between the atoms. Most metals' empty p shells aren't projected on, so their neighbours' counts and shares take in part of that weight.", "The d shell of Th is wide enough to take in part of the neighbours' states, so its weight in the filled states can be too high.", "The f shell of Th is empty in the free atom, so its count is mixed in from other states, and its weight in the filled states depends much on the projection.", "These states are calculated without spin–orbit coupling, which would split Pb 6p, Th 5f and Th 6d.", "The remaining notes are on the crystal's structure and ground state.", "DFT overbinds the Cl₃⁻ ion. In our test of the free ion, Cl⁻ and Cl₂ bind by 1.07 eV in CCSD(T), but by 1.50 in r²SCAN and 1.29 in HSE06. So a crystal that holds it can seem more stable than it is, by about that difference for each ion. In our tests on three salts of Br₃⁻ and I₃⁻, which are measured from the solid halogens, r²SCAN and HSE06 differed by under 0.1 eV, against 0.6 to 0.7 for those of F₃⁻.", "The gap of a halide in r²SCAN+rVV10 is typically 25 to 35% too narrow, by our tests."], "caution": "The crystal's structure or ground state is in some doubt; see the notes after the results.", "structure": {"cell": {"a": 7.11, "b": 7.781, "c": 10.213, "alpha": 101.77, "beta": 90.46, "gamma": 121.82}, "sites": [["Pb", "1a", 0, 0, 0], ["Th", "1a", 0.725, 0.8265, 0.364], ["Cl", "1a", -0.0374, 0.7982, 0.7703], ["Cl", "1a", 0.189, 0.0174, 0.4626], ["Cl", "1a", 0.2475, 0.6816, 0.6444], ["Cl", "1a", 0.2821, 0.8208, 0.3215], ["Cl", "1a", 0.3832, 0.1588, 0.0905], ["Cl", "1a", 0.3548, 0.3825, 0.8255], ["Cl", "1a", 0.3591, 0.6133, 0.162], ["Cl", "1a", 0.4154, 0.566, 0.5364], ["Cl", "1a", 0.5454, 0.2755, 0.7564], ["Cl", "1a", 0.8067, 0.1489, 0.9267], ["Cl", "1a", 0.7985, 0.1113, 0.5767], ["Cl", "1a", 0.7207, 0.4963, 0.3912], ["Cl", "1a", 0.914, 0.1547, 0.2466], ["Cl", "1a", 0.8429, 0.6852, 0.1002]], "relaxed_in": "r²SCAN+rVV10", "starting_structure": "a calculated one from the Alexandria database"}, "values": {"filled_shells": {"Pb 6s": {"electrons_per_atom": 1.3, "centre_eV": -8.18, "lower_mark_eV": -14.7, "upper_mark_eV": -6.9}, "Pb 6p": {"electrons_per_atom": 1.6, "centre_eV": null, "lower_mark_eV": null, "upper_mark_eV": -2.2}, "Th 6d": {"electrons_per_atom": 2.0, "centre_eV": null, "lower_mark_eV": null, "upper_mark_eV": -1.2}, "Th 5f": {"electrons_per_atom": 0.6, "centre_eV": -1.39, "lower_mark_eV": -2.8, "upper_mark_eV": -0.6}, "Cl 3p": {"electrons_per_atom": 5.2, "centre_eV": -1.89, "lower_mark_eV": -4.5, "upper_mark_eV": -0.4}}, "shares_within_0.3_eV_of_the_valence_band_top_percent": {"Cl 3p": 98, "the rest": 1}, "shares_within_0.3_eV_of_the_conduction_band_bottom_percent": {"Cl 3p": 64, "Pb 6s": 31, "Th 5f": 1, "Th 6d": 1, "the rest": 3}, "shares_of_the_highest_filled_state_percent": {"Cl 3p": 99, "the rest": 1}, "shares_of_the_lowest_empty_state_percent": {"Cl 3p": 63, "Pb 6s": 31, "Th 5f": 1, "the rest": 4}}, "ground_state": {"method": "r²SCAN+rVV10", "program": "our DFT code", "energy_above_hull_meV_per_atom": 108, "magnetic_order": "none"}, "notes_on_the_results": {"notes": ["Part of Pb 6p lies far down, among the s bands, which pull its lower mark down to −14.1 eV, and can pull its centre too, which comes out at −6.17 eV, so neither is given as a value.", "Part of Th 6d lies far down, among the s bands, which pull its lower mark down to −14.0 eV, and can pull its centre too, which comes out at −4.21 eV, so neither is given as a value.", "The remaining notes are on the crystal's structure and ground state.", "The crystal's relaxation moved far from the starting structure."]}, "run_times": {"this_property": ["Our DFT code, r²SCAN+rVV10 single point with density of states (16 atoms, 48 k-points, 486-point k-mesh for the density of states): 2.2 min on 16 vCPUs (Intel Xeon)."]}}